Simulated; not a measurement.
{"formula": "Na3Mg2H7", "space_group": "I4/mmm", "property": "band gap", "method": {"name": "HSE06, without phonons or spin–orbit coupling, but for the values that name the coupling", "program": "dft", "known_error": "In our tests on crystals other than halides to which it gave 4 to 6 eV, HSE06 missed 14 measured band gaps by 0.4 eV on average, nearly always too narrow, and 28 edges of absorption by as much, either way."}, "notes": ["HSE06's band edges were sought on its k-mesh, at points where the ground state's bands lie at or near their edges, and where its own levels pointed to a narrower gap. So a place that symmetry doesn't fix is usually taken from those bands, and is only rough.", "Coordinates of k are in the reciprocal axes of the conventional cell."], "structure": {"cell": {"a": 3.801, "c": 19.632}, "sites": [["Na", "2a", 0, 0, 0], ["Na", "4e", 0, 0, 0.1874], ["Mg", "4e", 0, 0, 0.4013], ["H", "2b", 0, 0, 0.5], ["H", "4e", 0, 0, 0.3016], ["H", "8g", 0, 0.5, 0.0972]], "relaxed_in": "r²SCAN", "starting_structure": "a calculated one, made by putting other elements into a structure from the Materials Project or the Crystallography Open Database and relaxing it with the learned potential PET-OMat"}, "values": {"band_gap_eV": 4.21, "gap_type": "indirect", "valence_top_at": "zone-boundary point k = (0, 0, 1)", "conduction_bottom_at": "zone-boundary point k = (0.5, 0.5, 0.5)", "least_direct_gap_eV": 4.43, "least_direct_gap_at": "near k = (0.44, 0, 0.93)", "band_gap_with_spin_orbit_eV": 4.21}, "ground_state": {"method": "r²SCAN", "program": "dft", "energy_above_hull_meV_per_atom": 16, "band_gap_eV": 3.8, "magnetic_order": "none"}, "notes_on_the_results": {"notes": ["Spin–orbit coupling doesn't change the gap in r²SCAN on this structure, and so is taken not to change HSE06's."]}, "run_times": {"this_property": ["HSE06 single point with band energies (12 atoms, 49 k-points, bands at 6 k-points): 6 s on 16 vCPUs (Intel Xeon).", "r²SCAN+SOC single point with band energies (12 atoms, 72 k-points, with a search for the band edges over many further k-points): 7 s on 16 vCPUs (Intel Xeon).", "Together these used 3.5 vCPU-minutes.", "Of these, the runs added for a study of the band edges with spin–orbit coupling (methods run: r²SCAN+SOC) used 1.9 vCPU-minutes.", "A calculation may also rest on runs that weren't added for it."]}}